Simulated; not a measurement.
{"formula": "Sr2CuAu3Ga4", "space_group": "P-4m2", "property": "Bader charges", "method": {"name": "r²SCAN, with Bader's analysis of the density", "program": "our DFT code", "known_error": "In our tests on over 100 crystals, our DFT code's and VASP's mean charges of an element differed by 0.01 e in the median, and by about 0.3 e at most, in perchlorates, where our DFT code's match a calculation with all the electrons."}, "notes": ["Sites are numbered by element in the order of the structure's list, and are given only where an element's atoms differ by 0.05 e or more.", "A Bader charge is not an oxidation state: in a salt it's usually smaller, and in an alloy it also counts how the atoms share the space.", "Our own script averages the atoms' charges, and gives any maximum of the density on a bond between two like atoms of a non-metal or metalloid to those atoms.", "Electrons between the atoms, as in an electride, count as an atom's unless the density has a maximum there.", "The values leave out spin–orbit coupling."], "structure": {"cell": {"a": 4.451, "c": 10.498}, "sites": [["Sr", "2g", 0, 0.5, 0.2472], ["Cu", "1a", 0, 0, 0], ["Au", "1b", 0.5, 0.5, 0], ["Au", "2g", 0, 0.5, 0.6334], ["Ga", "1c", 0.5, 0.5, 0.5], ["Ga", "1d", 0, 0, 0.5], ["Ga", "2g", 0, 0.5, 0.8817]], "relaxed_in": "r²SCAN", "starting_structure": "a calculated one from the Alexandria database"}, "values": {"mean_charges_e": {"Sr": 1.43, "Cu": -0.29, "Au": -1.18, "Ga": 0.24}, "charges_of_unlike_sites_e": {"Au1": -1.04, "Au2": -1.25, "Ga1": 0.33, "Ga2": 0.33, "Ga3": 0.15}, "mean_basin_volumes_Å3": {"Sr": 18.8, "Cu": 18.0, "Au": 27.5, "Ga": 17.5}}, "ground_state": {"method": "r²SCAN", "program": "our DFT code", "energy_above_hull_meV_per_atom": 17, "magnetic_order": "none"}, "run_times": {"this_property": ["Our DFT code, r²SCAN single point with Bader charges (10 atoms, 432 k-points): 52 s on 4 vCPUs (AMD EPYC)."]}}